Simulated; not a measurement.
{"formula": "VAu2", "space_group": "Immm", "property": "magnetic ground state among collinear orders", "method": {"name": "r²SCAN", "program": "dft", "known_error": "On metals of V to Ni other than oxides and halides in our tests, it told rightly whether a magnet has a net moment or is an antiferromagnet in 82 of 96, made strong magnets' net moments 14% too large on average, and gave moments to 13 of 22 that have no magnetic order. Its competing phases and elements may have used one too. Put on one zero, their energies agreed within 0.13 meV per atom in nine of ten, but about one magnetic run in fifty ended in another state."}, "notes": ["The moments are spins alone, and a site's is that within a sphere whose radius is about 0.4 of its atom's shortest bond.", "The values with spin–orbit coupling rest on a further run, with no atom moved and the spins started along c. All the others leave it out.", "A measured crystal that otherwise matches it is reported with a distortion to a lower symmetry, which the calculated one lacks.", "r²SCAN can give a metal moments that are too large, or that the real one lacks, and can choose the wrong order.", "r²SCAN's large moments on V made several metals' volumes over 5% too large in our tests."], "caution": "Some of these results are doubtful; see the notes after them.", "values": {"magnetic_order": "antiferromagnetic", "kind_of_order_is_decided_in_this_method": true, "net_moment_μB_per_formula_unit": 0.0, "site_moments_μB": {"V": [2.22, -2.22]}, "with_spin_orbit": {"sizes_of_spin_moments_μB": {"V": 2.18}}, "without_it_on_the_same_k_points": {"sizes_of_spin_moments_μB": {"V": 2.21}}, "list_of_orders": [{"order": "the ground state's order (spins opposed in half of the V–V pairs at 3.40 Å, all at 4.81 Å and half at 4.96 Å)", "energy_meV_per_magnetic_atom": -113}, {"order": "spins opposed in half of the V–V pairs at 3.40 Å, half at 4.81 Å and 3/4 at 4.96 Å", "energy_meV_per_magnetic_atom": -93}, {"order": "spins opposed in half of the V–V pairs at 3.40 Å, half at 4.81 Å and half at 4.96 Å", "energy_meV_per_magnetic_atom": -88}, {"order": "spins opposed in half of the V–V pairs at 3.40 Å, half at 4.81 Å and 1/4 at 4.96 Å", "energy_meV_per_magnetic_atom": -84}, {"order": "spins opposed in all of the V–V pairs at 3.40 Å, none at 4.81 Å and half at 4.96 Å", "energy_meV_per_magnetic_atom": -42}, {"order": "parallel spins", "energy_meV_per_magnetic_atom": 0}]}, "structure": {"cell": {"a": 3.276, "b": 3.567, "c": 8.57}, "sites": [["V", "2a", 0, 0, 0], ["Au", "4i", 0, 0, 0.3368]], "relaxed_in": "r²SCAN", "starting_structure": "a measured one from the Crystallography Open Database"}, "ground_state": {"method": "r²SCAN", "program": "dft", "energy_above_hull_meV_per_atom": 0}, "notes_on_the_results": {"notes": ["By their coarse meshes of k-points, the list's energies can be several meV off.", "The crystal's relaxation began in space group Cmcm with 6 atoms in the primitive cell, and ended within 0.03 Å of the higher symmetry of space group Immm.", "Learned potentials relaxed some other structures of this formula and put them higher, and DFT didn't calculate them, so one may still be lower.", "Spins are opposed in all of the V–V pairs at 3.28 Å and in none at 3.57 Å. The spins form alternating (1 0 −1) layers, 3.1 Å apart.", "This is the lowest state found from ten collinear starts. The list's distances and energies, per V, are from rougher runs with fewer k-points, on the structure relaxed from parallel spins. With the two compared states relaxed and with the full k-points, this state lies 125 meV per V below parallel spins. The list leaves out further states, from −72 up."]}}